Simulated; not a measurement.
{"formula": "TlSrO2Cl", "space_group": "P2_1/m", "property": "refractive index and optical absorption", "method": {"name": "r²SCAN by independent particles, moved to HSE06's gap, without excitons, local fields, phonons or spin–orbit coupling", "program": "dft", "known_error": "In our tests on 54 crystals with direct gaps over 1.2 eV, it missed the refractive index measured below the gap by 3% on average, while Abbe numbers were about a quarter too high, and absorption near the edge was often only half the measured."}, "notes": ["If p, d or f levels of Tl form a band edge, spin–orbit coupling mixes them, which can brighten a weak or forbidden transition, though not one that parity forbids, and can shrink the spread between polarisations.", "The onsets share the error of HSE06's gap. In our tests on 150 semiconductors to which it gave 1 to 4 eV, HSE06 missed the measured gap by 0.3 eV on average, and was up to about 1 eV too narrow in ionic ones.", "The remaining notes are on the crystal's structure and ground state.", "The gap in r²SCAN is typically 20 to 30% too narrow, by our tests."], "caution": "The crystal's structure or ground state is in some doubt; see the notes after the results.", "structure": {"cell": {"a": 6.684, "b": 4.311, "c": 8.238, "beta": 95.95}, "sites": [["Tl", "2e", 0.059, 0.25, 0.1475], ["Sr", "2e", 0.2202, 0.25, 0.6154], ["Cl", "2e", 0.4568, 0.25, 0.3068], ["O", "2e", 0.0949, 0.25, 0.9029], ["O", "2e", 0.9695, 0.25, 0.3743]], "relaxed_in": "r²SCAN", "starting_structure": "a calculated one from the Alexandria database"}, "values": {"refractive_index_at_long_wavelengths": 1.8, "electronic_permittivity": 3.26, "refractive_index_at_589_nm": 1.85, "refractive_index_at_589_nm_by_polarisation": {"nearly perpendicular to the bc plane": 1.77, "along b": 1.79, "at 6° from c": 1.98}, "birefringence_at_long_wavelengths": 0.19, "birefringence_at_589_nm": 0.213, "abbe_number": 23, "onset_of_direct_absorption_at_1_per_μm_eV": 3.89, "onset_above_band_gap_eV": 0.5, "onset_of_direct_absorption_at_10_per_μm_eV": 4.28, "direct_absorption_at_589_nm_per_μm": 0, "efficiency_of_an_ideal_solar_cell_0.5_μm_thick_by_direct_absorption_percent": 0.1}, "ground_state": {"method": "r²SCAN", "program": "dft", "energy_above_hull_meV_per_atom": 61, "magnetic_order": "none"}, "notes_on_the_results": {"notes": ["Every transition is moved up by 1.02 eV, which makes the least direct gap 3.83 eV, as in HSE06. The band gap in HSE06 is 3.39 eV, and without phonons nothing is absorbed between the two.", "The transition across r²SCAN's least direct gap, at Γ, is weak: its Kane energy 2|p|²/m is 0.34 eV, as a mean over polarisations. The first transition at that point whose mean Kane energy is 1 eV or more lies 1.00 eV higher.", "Some polarisation reaches 1 per μm at 3.84 eV, and at 4.16 eV all of them do, a spread of 0.32 eV. The first polarisation lies at 43° from c and the last at 22° from a, 75° apart.", "Up to 11 eV, the mean ε₂, smoothed by 0.1 eV, has peaks of 2.5 at 5.7 eV, 4.1 at 7.8 eV and 3.8 at 9.3 eV.", "The remaining notes are on the crystal's structure and ground state.", "Another structure of this formula, one from our own calculations in space group C2/m, lies 50 meV per atom below the crystal."]}, "run_times": {"this_property": ["HSE06 single point with band energies (10 atoms, 50 k-points, bands at 7 k-points): 28 s on 16 vCPUs (Intel Xeon).", "r²SCAN single point with independent-particle optics (10 atoms, 80 k-points, 96 bands, k·p interpolation between the k-points): 61 s on 4 vCPUs (Intel Xeon).", "r²SCAN single point with independent-particle optics (10 atoms, 80 k-points, 1 k-point for the optics, 30 empty bands): 21 s on 4 vCPUs (Intel Xeon).", "Together these used 13 vCPU-minutes."]}}